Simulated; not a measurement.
{"formula": "Ag5S", "space_group": "Cmmm", "property": "plasma frequency and Fermi velocity", "method": {"name": "r²SCAN", "program": "The DFT code and BoltzTraP2 26.3.1", "known_error": "In our tests on 28 metals, its plasma frequencies missed the measured ones by 13% in the median and were mostly too high, most of all in the magnets Fe and FeSn, at 1.7 and 2.6 times the measured."}, "notes": ["BoltzTraP2 interpolated the bands from 335 irreducible k-points. The sums over the Fermi surface are at 300 K, without spin–orbit coupling. The plasma frequency is Drude's, unscreened. All electrons are taken to have one mean free path λ, which isn't calculated. Correlations that make electrons heavier are left out."], "values": {"plasma_frequency_eV": 4.84, "rms_fermi_velocity_1e5_m_per_s": 8.82, "resistivity_times_mean_free_path_1e-16_ohm_m2": 19.4, "lowest_plasma_frequency_eV": 4.29, "highest_plasma_frequency_eV": 5.57, "resistivity_times_mean_free_path_along_best_axis_1e-16_ohm_m2": 14.8, "resistivity_times_mean_free_path_along_worst_axis_1e-16_ohm_m2": 25.4}, "structure": {"cell": {"a": 4.132, "b": 12.606, "c": 4.012}, "sites": [["Ag", "2a", 0, 0, 0], ["Ag", "4i", 0, 0.3305, 0], ["Ag", "4j", 0, 0.168, 0.5], ["S", "2c", 0.5, 0, 0.5]], "relaxed_in": "r²SCAN", "starting_structure": "a calculated one from the Alexandria database"}, "ground_state": {"method": "r²SCAN", "program": "dft", "energy_above_hull_meV_per_atom": 77, "magnetic_order": "none"}, "notes_on_the_results": {"notes": ["The plasma frequency is 5.57 eV along a, 4.55 along b and 4.29 along c, with a root mean square of 4.84. On their own k-mesh, these sums have 0.20 states per eV and atom at the Fermi level.", "The resistivity times λ is 14.8 × 10⁻¹⁶ Ω m² along a, 21.2 along b and 25.4 along c, with a harmonic mean of 19.4."]}, "run_times": {"this_property": ["r²SCAN single point with band energies (6 atoms, 400 k-points, bands at 132 k-points): 23 s on 4 vCPUs (Intel Xeon).", "r²SCAN single point with band energies, 2 runs (6 atoms, 400 k-points): 7 s (bands at 335 k-points) and 8 s (bands at 320 k-points) on 16 vCPUs.", "BoltzTraP2, band interpolation and Boltzmann transport, 2 runs (6 atoms, 2 bands): 7 s (132 irreducible k-points) and 7 s (335 irreducible k-points) on 4 vCPUs (AMD EPYC).", "Together these used 6.5 vCPU-minutes."]}}